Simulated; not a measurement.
{"formula": "NiCr2O4", "space_group": "Cm", "property": "the elastic constants, and the bulk, shear and Young's moduli", "method": {"name": "small strains, starting from the crystal as relaxed in r²SCAN+rVV10", "program": "our DFT code", "run_in": "r²SCAN+rVV10", "as_run": ["Our DFT code strained the relaxed crystal, in r²SCAN+rVV10."], "by_quantity": ["bulk modulus: r²SCAN+rVV10, Hill's mean", "elastic constant C₁₁, elastic constant C₁₂, elastic constant C₁₃, elastic constant C₃₃, elastic constant C₄₄, elastic constant C₆₆: r²SCAN+rVV10; in the listed cell's axes, as a mean over any domains of the calculated Imma structure"], "in_general": "The cell is strained slightly along each independent direction, its atoms are relaxed, and the elastic constants are read from the stresses, in the ground state's own method and magnetic order. The moduli are Hill's means for a dense polycrystal at 0 K. They say how a perfect crystal gives at first, and nothing of when it yields or breaks. Our DFT code, VASP or ABINIT gives the forces and stresses, and our own scripts fit the constants to them. Outside our DFT code they also relax the atoms, and they correct VASP's stress for its cutoff."}, "notes": ["Our DFT code strained the relaxed crystal, in r²SCAN+rVV10."], "structure": {"cell": {"a": 9.934, "b": 5.848, "c": 6.064, "beta": 126.88}, "sites": [["Ni", "2a", 0, 0, 0], ["Ni", "2a", 0.2771, 0, 0.7804], ["Cr", "2a", 0.6353, 0, 0.3889], ["Cr", "2a", 0.6402, 0, 0.8947], ["Cr", "4b", 0.3877, 0.2509, 0.3911], ["O", "2a", 0.3894, 0, 0.1767], ["O", "2a", 0.3923, 0, 0.6118], ["O", "2a", 0.8847, 0, 0.6053], ["O", "2a", 0.8865, 0, 0.1722], ["O", "4b", 0.1362, 0.2752, 0.6408], ["O", "4b", 0.1377, 0.277, 0.1419]], "relaxed_in": "r²SCAN+rVV10", "starting_structure": "a measured one from the Crystallography Open Database"}, "values": {"bulk_modulus_in_GPa": 192, "shear_modulus_in_GPa": 63, "Young's_modulus_in_GPa": 171}, "notes_on_the_results": {"notes": ["Elastic constants in GPa (atoms relaxed under strains of about 1%, x along a and y in the plane of a and b): C₁₁ = 267, C₁₂ = 139, C₁₃ = 159, C₂₂ = 331, C₂₃ = 146, C₃₃ = 329, C₄₄ = 56.5, C₅₅ = 51.7, C₆₆ = 68.3, C₁₅ = −38.2, C₂₅ = −4.4, C₃₅ = −41.4, C₄₆ = 16.7.", "A polycrystal, by Hill's mean: bulk modulus 192 GPa, shear modulus 63.2 GPa, Young's modulus 171 GPa, Poisson's ratio 0.35."]}, "run_times": {"this_calculation": ["Our DFT code, r²SCAN+rVV10 relaxation in a fixed cell for the elastic constants, 9 runs (28 atoms, 64 k-points, spin-polarised): from 32 s (4 steps) to 4.2 min (6 steps) on 16 vCPUs, summing to 14 min."]}}